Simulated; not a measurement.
{"formula": "CaMn3V4O12", "space_group": "Im-3", "property": "magnetic ground state among collinear orders", "method": {"name": "r²SCAN", "program": "dft", "known_error": "On oxides and halides that come out as metals without a U in our tests, it told rightly whether a magnet has a net moment or is an antiferromagnet in 25 of 44, and gave moments to 32 of 38 that have no magnetic order. Its competing phases and elements may have used any of our builds. Put on one zero, their energies agreed within 0.13 meV per atom in nine of ten, but about one magnetic run in fifty ended in another state."}, "notes": ["The moments are spins alone, and a site's is that within a sphere whose radius is about 0.4 of its atom's shortest bond.", "The polarisation is averaged over about 0.1 eV.", "Without a U, r²SCAN can turn an insulating oxide or halide with moments into a metal.", "r²SCAN can give a metal moments that are too large, or that the real one lacks, and can choose the wrong order."], "caution": "Some of these results are doubtful; see the notes after them.", "structure": {"cell": {"a": 7.373}, "sites": [["Ca", "2a", 0, 0, 0], ["Mn", "6b", 0, 0.5, 0.5], ["V", "8c", 0.25, 0.25, 0.25], ["O", "24g", 0, 0.1803, 0.3064]], "relaxed_in": "r²SCAN", "starting_structure": "a calculated one from the Materials Project"}, "values": {"magnetic_order": "ferromagnetic", "kind_of_order_is_decided_in_this_method": true, "net_moment_μB_per_formula_unit": 19.0, "magnetisation_T": 1.1, "site_moments_μB": {"Mn": 3.54, "V": 1.26}, "spin_polarisation_at_fermi_level_percent": 100, "whole_band_gap_of_the_insulating_spin_eV": 3.64, "list_of_orders": [{"order": "parallel spins", "energy_meV_per_magnetic_atom": 0}, {"order": "spins opposed in 1/4 of the Mn–V pairs at 3.19 Å, 1/3 of the Mn–Mn pairs at 3.69 Å and 1/3 of the V–V pairs at 3.69 Å", "energy_meV_per_magnetic_atom": 28}, {"order": "spins opposed in 1/3 of the Mn–V pairs at 3.19 Å, 2/3 of the Mn–Mn pairs at 3.69 Å and none of the V–V pairs at 3.69 Å", "energy_meV_per_magnetic_atom": 35}, {"order": "spins opposed in half of the Mn–V pairs at 3.19 Å, all of the Mn–Mn pairs at 3.69 Å and all of the V–V pairs at 3.69 Å", "energy_meV_per_magnetic_atom": 75}, {"order": "Mn opposed to V (spins opposed in all of the Mn–V pairs at 3.19 Å, none of the Mn–Mn pairs at 3.69 Å and none of the V–V pairs at 3.69 Å)", "energy_meV_per_magnetic_atom": 132}]}, "ground_state": {"method": "r²SCAN", "program": "dft", "energy_above_hull_meV_per_atom": 1}, "notes_on_the_results": {"notes": ["By their coarse meshes of k-points, the list's energies can be several meV off.", "The pairs that O bridges at over 140° are V–O–V at 3.69 Å (141°).", "This is the lowest state found from nine collinear starts. The list's distances and energies, per Mn or V atom, are from rougher runs with fewer k-points, on the structure relaxed from parallel spins. With the two compared states relaxed and with the full k-points, the best other state lies 14.6 meV per Mn or V atom higher. The list leaves out further states, from +53 up.", "The V ions lie on a symmetry axis and, by a rough count from the net moment, may have their d level partly filled, and no run started from a Jahn–Teller distortion that alternates from ion to ion. So r²SCAN could have missed a gap that needs such a distortion, or an order of the orbitals or charges.", "It is a half-metal, with its gap in the minority spin."]}}